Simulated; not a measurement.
{"title": "First ligand exchange, on α-cristobalite SiO₂(101) with 4.9 NH₂ per nm²: GaMe₃ binds at N–H and loses Me as CH₄", "sort": "first ligand exchange", "process": "Steps of this sort occur in a precursor's half-cycle of atomic layer deposition. These molecules and this surface are one of many combinations that were calculated for comparison, and need not be a working process.", "equation": "N–H* + GaMe₃ → N–GaMe₂* + CH₄", "notation": "A star marks what is bound to the surface. Me is methyl.", "surface": "α-cristobalite SiO₂(101) with 4.9 NH₂ per nm²", "molecules": ["GaMe₃, trimethylgallium (TMGa)", "CH₄, methane"], "series": [{"series": "on several surfaces: GaMe₃ binds at X–H and loses Me as CH₄", "what_changes": "the surface", "here": "α-cristobalite SiO₂(101) with 4.9 NH₂ per nm²"}, {"series": "on α-cristobalite SiO₂(101) with 4.9 NH₂ per nm²: MMe₃ binds at N–H and loses Me as CH₄", "what_changes": "the central atom M", "here": "Ga"}], "method": {"slab": "The slab was cut from the bulk crystal, with two sheets of tetrahedra. Its lowest layers are held at the bulk's places, and their cut bonds are capped with H. Its top was annealed with the learned potential PET-MAD-S 1.6, and r²SCAN+rVV10 then chose among several forms. The cell has r²SCAN+rVV10's own lattice constants. Its top sheet keeps the crystal's tilts. In r²SCAN+rVV10 another pattern of tilts is lower, by 9 meV for each NH₂. For this record DFT relaxed all but the 40 held atoms of the slab's 120 (Si₃₂N₈H₂₄O₅₆), in a periodic cell of 12.86 by 12.86 Å at 99° (1.63 nm²) that is 25 Å high. Any DFT that went into making the slab beforehand, as for its lattice constants, was done in our DFT code, another plane-wave PAW code.", "dft": "Plane-wave PAW DFT in VASP 6.6.1, with a cutoff of 500 eV, the Γ point alone, Gaussian smearing of 0.01 eV and a dipole correction. Each gas is one molecule in a box, at the same cutoff. The PAW datasets are VASP's C_GW_new, Ga_d, H_GW, N_GW_new, O_GW_new and Si, whose projectors are applied in real space on slabs. Structures were converged on r²SCAN+rVV10's own forces, to 0.03 eV/Å unless a doubt says otherwise, by our optimiser, in which a learned potential only chooses the next point. Each energy is then a single point from a fresh start, with its total moment held at a whole number. Where a closed shell on a slab had orbitals that polarise easily, or a narrow gap, a start with opposed moments was tried too, and a triplet if that won, if the gap was narrow or, in r²SCAN+rVV10, if one atom had filled and empty levels close together. A molecule with a small gap was tried at other total moments. Other methods began from r²SCAN+rVV10's moments, and on a slab kept an open shell's total. The lowest state is given, and that search can miss a lower one. The values in HSE06-D3(BJ), rev-vdW-DF2 and RPBE are such single points on r²SCAN+rVV10's structures, and not those methods' own minima or saddles. RPBE has no dispersion term, so can put a state that dispersion binds, as it does a large adsorbed molecule, far too high. Short launches in RPBE start each run, seed its spins, and print the charges of r²SCAN+rVV10's orbitals, which they then hold still. Their energies and forces, of which VASP can warn, aren't used.", "search": "Paths were searched with the potential PET-MAD (PET-MAD-S 1.6, learned from r²SCAN without spin), with D3(BJ) added. From 16 choices of reacting atoms it relaxed 216 poses with the bonds half made, tried to climb from 32 of them to saddles, and drove the bonds from 20 other starts, and found 46 paths, repeats included. The choices were of these sorts: at an NH₂ bonded to one Si, with that group's own hydrogen; at an NH₂ bonded to one Si, with the proton of a neighbour, an NH₂ bonded to one Si; at an NH₂ bonded to one Si, with that group's own hydrogen, from a start that also touches an NH₂ bonded to one Si. A second learned potential made 178 further searches for saddles and relaxed 200 poses of the adsorbed gas. The path that is given began as the second potential's proposal. 9 of the lowest paths were then tried in DFT. The record gives one that runs downhill from the gas if there is one, and otherwise the lowest, preferring those without side reactions. Each saddle has a negative curvature in DFT, and was followed down on both sides. A lower path, or another reaction altogether, may exist. Any barrier between the gas and the path's start wasn't searched for in DFT.", "clusters": "A value “on a cluster” is the slab's in HSE06-D3(BJ), plus the named method's less HSE06-D3(BJ)'s on C3H14GaNSi, which is cut from each structure around the reacting atoms, with H on its 3 cut bonds. A gas is its own cluster. Those runs are PySCF's, all-electron and scalar-relativistic (X2C), with density fitting and no counterpoise correction. The functionals are in x2c-TZVPPall with added diffuse functions, and the VV10 and rVV10 terms are evaluated on densities that were converged without them. CCSD(T) is on restricted Hartree–Fock orbitals in x2c-TZVPPall, with a frozen core, and without the empty natural orbitals that MP2 and HSE06 hardly fill. MP2 adds those orbitals and the step to x2c-QZVPPall with diffuse functions, without extrapolating. Whatever the cluster leaves out, such as most of a molecule's binding by dispersion, stays the hybrid's. As a test of the cut, the change from r²SCAN+rVV10 to HSE06-D3(BJ) in the barrier differs by 0.04 eV between cluster and slab, or 3% of that value. In six other cases, ωB97M-V's values on a cluster lay a mean 0.07 eV (6%) from its values on the whole slab in our DFT code, mostly binding more, and 0.19 eV (25%) for one adsorption.", "zero_point_terms": "They are harmonic, from the vibrations of 17 atoms at and around the reacting bonds, with all the others held. Each is for r²SCAN+rVV10's own states, and needn't suit a method whose value is between others. DFT's are from central differences of 0.03 Å, which soften the turning of an X–H, so that a free H₂'s or HF's reads up to about 200i cm⁻¹. "}, "known_errors": ["This sort of step missed our check against measurements. Against 4 measured apparent activation energies, of silanes with silica's OH and of water with Al–CH₃, with zero-point terms added, r²SCAN+rVV10 was off by 0.27 eV on average (31% of their mean size), and too low in 2. On the same structures the error was 0.26 eV (30%) in HSE06-D3(BJ), 0.28 eV (33%) in rev-vdW-DF2, 0.48 eV (56%) in RPBE. Of 5 differences over 0.3 eV between those cases, r²SCAN+rVV10 had the right sign in 3, and was off by 0.45 eV (55%) on average. One reference was measured in supercritical CO₂, and one is our slope through two measured rates. No barrier of a metal precursor, or on a nitride, was checked. As a rough test of energies, one molecule's ligand exchanges in r²SCAN+rVV10 released this share of a whole cycle's measured heat, which includes the film's condensation: 72% for Al₂O₃. These checks, and any counts of repeated searches, are from calculations in our DFT code, another code. On our DFT code's structures for 81 cases, VASP's barriers and energies differed from that code's by a mean 0.016 eV in r²SCAN+rVV10 (1.4% of their mean size), by 0.009 eV or less in HSE06-D3(BJ) and RPBE (under 1%), and by 0.031 eV in rev-vdW-DF2 (3%). In the 38 quickest of 64 cases that were repeated whole, r²SCAN+rVV10's values differed by a median 0.013 eV (1%). But three of those searches ended with another path or site, and had values up to fourfold, or 1.5 eV, apart.", "In 97 random steps of this kind, searched with one potential, a second search with twice the tries found a path more than 0.1 eV lower, or one with no barrier, in 16, where barriers averaged 0.9 eV. Three slower ones hadn't ended, and neither search can find a mechanism that wasn't among its routes.", "In our DFT code, a finer k-mesh moved barriers and reaction energies by under 0.01 eV on average (under 1%), and by 0.17 eV at most.", "Energies are electronic ones, extrapolated to no smearing, with no zero-point, thermal or entropy terms and no spin–orbit coupling. They hold for this slab and coverage, and the slab's size wasn't varied for this case."], "reacting_bonds": {"site_and_mechanism": "at an NH₂ bonded to one Si, with that group's own hydrogen", "bonds_to_form": ["H120–C126", "Ga121–N112"], "bonds_to_break": ["N112–H120", "Ga121–C126"]}, "outcome": "One saddle was found on the path.", "values": [{"quantity": "barrier", "definition": "The energy of the saddle less that of the adsorbed complex. The path itself starts 0.27 eV above the latter, and no barrier between those two was calculated.", "eV": {"r²SCAN+rVV10": 1.35, "CCSD(T) on a cluster": 1.61, "HSE06-D3(BJ)": 1.44, "rev-vdW-DF2": 1.33, "RPBE": 1.41, "ωB97M-V on a cluster": 1.59}, "agreement": "The slab's 3 methods with dispersion span 0.11 eV, or 8% of r²SCAN+rVV10's value.", "zero_point_term_to_add_eV": {"r²SCAN+rVV10": -0.13}}, {"quantity": "saddle's energy from the gas", "definition": "The energy of the saddle less that of the reactants apart. It's negative where the saddle lies below the gas's level.", "eV": {"r²SCAN+rVV10": 0.23, "CCSD(T) on a cluster": 0.42, "HSE06-D3(BJ)": 0.29, "rev-vdW-DF2": 0.34, "RPBE": 1.17, "ωB97M-V on a cluster": 0.44}, "agreement": "The slab's 3 methods with dispersion agree on the sign, and span 0.11 eV, or 48% of r²SCAN+rVV10's value. RPBE, without dispersion, has the same sign as r²SCAN+rVV10.", "zero_point_term_to_add_eV": {"r²SCAN+rVV10": -0.05}}, {"quantity": "reverse barrier", "definition": "The energy of the saddle less that of the path's end.", "eV": {"r²SCAN+rVV10": 1.6, "CCSD(T) on a cluster": 1.83, "HSE06-D3(BJ)": 1.65, "rev-vdW-DF2": 1.6, "RPBE": 1.55, "ωB97M-V on a cluster": 1.79}, "agreement": "The slab's 3 methods with dispersion span 0.05 eV, or 3% of r²SCAN+rVV10's value.", "zero_point_term_to_add_eV": {"r²SCAN+rVV10": -0.09}}, {"quantity": "adsorption energy", "definition": "The energy of the adsorbed complex less that of the reactants apart. It's negative where the gas binds, before it reacts. Only places near the reacting sites were searched.", "eV": {"r²SCAN+rVV10": -1.12, "CCSD(T) on a cluster": -1.2, "HSE06-D3(BJ)": -1.15, "rev-vdW-DF2": -0.99, "RPBE": -0.23, "ωB97M-V on a cluster": -1.15}, "agreement": "The slab's 3 methods with dispersion agree on the sign, and span 0.16 eV, or 14% of r²SCAN+rVV10's value. RPBE, without dispersion, has the same sign as r²SCAN+rVV10.", "zero_point_term_to_add_eV": {"r²SCAN+rVV10": 0.08}}, {"quantity": "reaction energy", "definition": "The energy of the products apart less that of the reactants apart. It's negative where the step releases energy. The surface after was relaxed from this path's end, and may not be in its lowest form.", "eV": {"r²SCAN+rVV10": -1.15, "CCSD(T) on a cluster": -1.19, "HSE06-D3(BJ)": -1.12, "rev-vdW-DF2": -1.05, "RPBE": -0.51, "ωB97M-V on a cluster": -1.13}, "agreement": "The slab's 3 methods with dispersion agree on the sign, and span 0.10 eV, or 9% of r²SCAN+rVV10's value. RPBE, without dispersion, has the same sign as r²SCAN+rVV10.", "zero_point_term_to_add_eV": {"r²SCAN+rVV10": 0.03}}, {"quantity": "reaction energy to the lowest product found", "definition": "The same equation's energy, to the lowest product of a separate search over sites and conformers, which a learned potential proposed and DFT relaxed. No path to that product was calculated. This case's series take this value. Its route or site, before it relaxed: at an NH₂ bonded to one Si, with the proton of a neighbour, an NH₂ bonded to one Si. In it N99 is bonded to H103, H116, Si75 and Ga121; N112 is bonded to H120, Si84 and Ga121; H116 is bonded to N99; Ga121 is bonded to N112, C122, C130 and N99.", "eV": {"r²SCAN+rVV10": -1.42, "HSE06-D3(BJ)": -1.36, "rev-vdW-DF2": -1.27, "RPBE": -0.64}, "agreement": "The slab's 3 methods with dispersion agree on the sign, and span 0.15 eV, or 11% of r²SCAN+rVV10's value. RPBE, without dispersion, has the same sign as r²SCAN+rVV10."}, {"quantity": "reaction energy before anything leaves", "definition": "The energy of the path's end less that of the reactants apart.", "eV": {"r²SCAN+rVV10": -1.37, "CCSD(T) on a cluster": -1.42, "HSE06-D3(BJ)": -1.36, "rev-vdW-DF2": -1.26, "RPBE": -0.38, "ωB97M-V on a cluster": -1.35}, "agreement": "The slab's 3 methods with dispersion agree on the sign, and span 0.11 eV, or 8% of r²SCAN+rVV10's value. RPBE, without dispersion, has the same sign as r²SCAN+rVV10.", "zero_point_term_to_add_eV": {"r²SCAN+rVV10": 0.04}}, {"quantity": "desorption energy of what leaves", "definition": "The energy of the products apart less that of the path's end. It includes the surface's relaxation afterwards, and no barrier to it was searched for.", "eV": {"r²SCAN+rVV10": 0.22, "CCSD(T) on a cluster": 0.22, "HSE06-D3(BJ)": 0.24, "rev-vdW-DF2": 0.21, "RPBE": -0.13, "ωB97M-V on a cluster": 0.22}, "agreement": "The slab's 3 methods with dispersion agree on the sign, and span 0.03 eV, or 14% of r²SCAN+rVV10's value. RPBE, without dispersion, has the opposite sign to r²SCAN+rVV10.", "zero_point_term_to_add_eV": {"r²SCAN+rVV10": -0.02}}], "rate_constants": {"about": "log₁₀ of rates in s⁻¹ over one saddle at one site, by harmonic transition-state theory. Each takes its method's energies, and r²SCAN+rVV10's quantum vibrations of the atoms that the zero-point terms cover, with those under 50 cm⁻¹ raised to that. The spread is that of the methods with dispersion. It isn't the whole error, since tunnelling, other paths, anharmonic motion and the other atoms' entropy are left out. None is given where a barrier is too low for the theory, or from a molecule that the method binds by under 3kT. They haven't been checked against measurements, and aren't rates of growth or etching.", "tables": [{"of": "From the gas over the saddle. It's for a free site and an ideal gas at 1 Torr, and holds while adsorbed molecules mostly desorb again. None is given where they would mostly fill the site.", "rates": [{"celsius": 100, "log10_per_second": {"r²SCAN+rVV10": null, "CCSD(T) on a cluster": null, "HSE06-D3(BJ)": null, "rev-vdW-DF2": -4.0, "RPBE": -15.3, "ωB97M-V on a cluster": null}}, {"celsius": 200, "log10_per_second": {"r²SCAN+rVV10": -2.0, "CCSD(T) on a cluster": -4.0, "HSE06-D3(BJ)": -2.7, "rev-vdW-DF2": -3.2, "RPBE": -12.1, "ωB97M-V on a cluster": -4.3}, "spread_in_decades": 2.3}, {"celsius": 300, "log10_per_second": {"r²SCAN+rVV10": -1.6, "CCSD(T) on a cluster": -3.3, "HSE06-D3(BJ)": -2.2, "rev-vdW-DF2": -2.6, "RPBE": -9.9, "ωB97M-V on a cluster": -3.5}, "spread_in_decades": 1.9}, {"celsius": 400, "log10_per_second": {"r²SCAN+rVV10": -1.3, "CCSD(T) on a cluster": -2.7, "HSE06-D3(BJ)": -1.8, "rev-vdW-DF2": -2.1, "RPBE": -8.4, "ωB97M-V on a cluster": -2.9}, "spread_in_decades": 1.6}]}, {"of": "From the adsorbed complex over the saddle. The molecule can desorb instead, so this doesn't rank gases by how readily they react.", "rates": [{"celsius": 100, "log10_per_second": {"r²SCAN+rVV10": -4.2, "CCSD(T) on a cluster": -7.7, "HSE06-D3(BJ)": -5.5, "rev-vdW-DF2": -3.9, "RPBE": -4.9, "ωB97M-V on a cluster": -7.4}, "spread_in_decades": 3.8}, {"celsius": 200, "log10_per_second": {"r²SCAN+rVV10": -0.6, "CCSD(T) on a cluster": -3.4, "HSE06-D3(BJ)": -1.7, "rev-vdW-DF2": -0.4, "RPBE": -1.2, "ωB97M-V on a cluster": -3.2}, "spread_in_decades": 3.0}, {"celsius": 300, "log10_per_second": {"r²SCAN+rVV10": 1.7, "CCSD(T) on a cluster": -0.6, "HSE06-D3(BJ)": 0.8, "rev-vdW-DF2": 1.9, "RPBE": 1.2, "ωB97M-V on a cluster": -0.4}, "spread_in_decades": 2.5}, {"celsius": 400, "log10_per_second": {"r²SCAN+rVV10": 3.3, "CCSD(T) on a cluster": 1.3, "HSE06-D3(BJ)": 2.6, "rev-vdW-DF2": 3.5, "RPBE": null, "ωB97M-V on a cluster": 1.5}, "spread_in_decades": 2.2}]}, {"of": "Backwards from the path's end over the saddle. The molecule can desorb instead, so this doesn't rank gases by how readily they react.", "rates": [{"celsius": 100, "log10_per_second": {"r²SCAN+rVV10": -9.4, "CCSD(T) on a cluster": -12.6, "HSE06-D3(BJ)": -10.1, "rev-vdW-DF2": -9.4, "RPBE": null, "ωB97M-V on a cluster": -12.1}, "spread_in_decades": 3.2}, {"celsius": 200, "log10_per_second": {"r²SCAN+rVV10": -5.2, "CCSD(T) on a cluster": -7.7, "HSE06-D3(BJ)": -5.8, "rev-vdW-DF2": -5.2, "RPBE": null, "ωB97M-V on a cluster": -7.3}, "spread_in_decades": 2.5}, {"celsius": 300, "log10_per_second": {"r²SCAN+rVV10": -2.5, "CCSD(T) on a cluster": -4.5, "HSE06-D3(BJ)": -2.9, "rev-vdW-DF2": -2.4, "RPBE": null, "ωB97M-V on a cluster": -4.2}, "spread_in_decades": 2.1}, {"celsius": 400, "log10_per_second": {"r²SCAN+rVV10": -0.5, "CCSD(T) on a cluster": -2.3, "HSE06-D3(BJ)": -0.9, "rev-vdW-DF2": -0.5, "RPBE": null, "ωB97M-V on a cluster": -2.0}, "spread_in_decades": 1.8}]}]}, "notes": ["HSE06-D3(BJ)'s exact exchange is on VASP's coarser grid (PRECFOCK = Fast). "], "states": {"about": "All of these are r²SCAN+rVV10's, unless a key names another method. An atom's number is its place in the cell, and a bonded neighbour is any atom within about 1.3 times the sum of the covalent radii, which at a saddle can be a mere contact. Energies count from the surface before the step, with any arriving gas far away. An imaginary wavenumber is from DFT's curvature along a direction that the optimiser's model gave, so its size is roughly a lower limit. Stiff vibrations are the harmonic ones above 1300 cm⁻¹, of the atoms around the reacting bonds alone. A slab's gap and edges are those of the whole thin slab at its k-points, surface states and underside included, so they aren't the material's own. Where a molecule has no bound empty level, its LUMO is a state of its box. The dipole is the whole cell's, and is positive where its positive end is on top. Bader's charges are from VASP's smooth valence density, in basins that critic2 found, and in tests lay up to 0.23 e from those of our DFT code (about 6% of Si's, and 10% of H's). ", "in_order": [{"state": "the surface before the step", "is": "a minimum", "lengths_Å": {"N112–H120": 1.01}, "stiff_vibrations_per_cm": [1560, 3465, 3613], "bonded_neighbours_Å": {"N112": "H120 1.01, H116 1.02, Si84 1.71", "H120": "N112 1.01"}, "bader_charges_e": {"N112": -1.69, "H120": 0.45}, "gap_eV": {"r²SCAN+rVV10": 5.43, "HSE06-D3(BJ)": 6.06}, "band_edges_from_the_vacuum_eV": {"r²SCAN+rVV10": {"highest_filled": -5.93, "lowest_empty": -0.5}, "HSE06-D3(BJ)": {"highest_filled": -6.69, "lowest_empty": -0.64}}, "dipole_e_Å": 1.29}, {"state": "the arriving gas", "is": "a molecule of GaC₃H₉", "lengths_Å": {"Ga121–C126": 1.96}, "bonded_neighbours_Å": {"Ga121": "C122 1.96, C130 1.96, C126 1.96", "C126": "H128 1.09, H129 1.09, H127 1.10, Ga121 1.96"}, "bader_charges_e": {"Ga121": 1.25, "C126": -0.36}, "homo_lumo_gap_eV": {"r²SCAN+rVV10": 5.4, "HSE06-D3(BJ)": 6.14}}, {"state": "the adsorbed complex", "is": "a minimum off the path, the lowest that was found with the gas whole, which may lie at another site", "energy_eV": -1.12, "lengths_Å": {"Ga121–C126": 1.99, "Ga121–N112": 2.15, "Ga121–Si84": 3.34}, "bonded_neighbours_Å": {"Si84": "O88 1.61, O79 1.61, O60 1.62, N112 1.74", "N112": "H116 1.02, H120 1.03, Si84 1.74, Ga121 2.15", "Ga121": "C126 1.99, C130 1.99, C122 1.99, N112 2.15", "C126": "H127 1.09, H128 1.10, H129 1.10, Ga121 1.99"}, "bader_charges_e": {"Si84": 3.21, "N112": -1.68, "Ga121": 1.33, "C126": -0.37, "sum over the atoms from the gas": -0.11}, "gap_eV": {"r²SCAN+rVV10": 4.53, "HSE06-D3(BJ)": 5.08}, "dipole_e_Å": 0.5}, {"state": "the path's start", "is": "a minimum", "energy_eV": -0.85, "lengths_Å": {"H120–C126": 2.56, "Ga121–N112": 2.21, "N112–H120": 1.02, "Ga121–C126": 1.99}}, {"state": "the saddle", "is": "a saddle", "energy_eV": 0.23, "lengths_Å": {"H120–C126": 1.44, "Ga121–N112": 2.03, "N112–H120": 1.33, "Ga121–C126": 2.25}, "angles_deg": {"N112–H120–C126": 164, "Ga121–C126–H120": 54, "H120–N112–Ga121": 62, "C126–Ga121–N112": 79}, "imaginary_wavenumber_per_cm": 1377, "bonded_neighbours_Å": {"N112": "H116 1.02, H120 1.33, Si84 1.71, Ga121 2.03", "H120": "N112 1.33, Ga121 1.84", "Ga121": "H120 1.84, C130 1.96, C122 1.96, C126 2.25, N112 2.03", "C126": "H129 1.09, H127 1.10, H128 1.10, Ga121 2.25"}, "bader_charges_e": {"N112": -1.75, "H120": 0.37, "Ga121": 1.37, "C126": -0.39}, "gap_eV": {"r²SCAN+rVV10": 4.69, "HSE06-D3(BJ)": 5.14}, "dipole_e_Å": 1.04}, {"state": "the path's end", "is": "a minimum", "energy_eV": -1.37, "lengths_Å": {"H120–C126": 1.09, "Ga121–N112": 1.85, "N112–H120": 3.69, "Ga121–C126": 4.29}, "bonded_neighbours_Å": {"N112": "H116 1.02, Si84 1.69, Ga121 1.85", "H120": "C126 1.09", "Ga121": "N112 1.85, C130 1.95, C122 1.96", "C126": "H120 1.09, H129 1.09, H128 1.09, H127 1.09"}, "bader_charges_e": {"N112": -1.79, "H120": 0.05, "Ga121": 1.36, "C126": 0.01}, "gap_eV": {"r²SCAN+rVV10": 5.23, "HSE06-D3(BJ)": 5.78}, "dipole_e_Å": 1.14}, {"state": "the surface after the step", "is": "a minimum", "lengths_Å": {"Ga121–N112": 1.85}, "bonded_neighbours_Å": {"N112": "H116 1.02, Si84 1.69, Ga121 1.85", "Ga121": "N112 1.85, C130 1.95, C122 1.96"}, "bader_charges_e": {"N112": -1.79, "Ga121": 1.36}, "gap_eV": {"r²SCAN+rVV10": 5.22, "HSE06-D3(BJ)": 5.77}, "band_edges_from_the_vacuum_eV": {"r²SCAN+rVV10": {"highest_filled": -5.91, "lowest_empty": -0.68}, "HSE06-D3(BJ)": {"highest_filled": -6.57, "lowest_empty": -0.79}}, "dipole_e_Å": 1.18}, {"state": "the leaving gas", "is": "a molecule of CH₄", "lengths_Å": {"H120–C126": 1.09}, "bonded_neighbours_Å": {"H120": "C126 1.09", "C126": "H127 1.09, H128 1.09, H120 1.09, H129 1.09"}, "bader_charges_e": {"H120": 0.01, "C126": 0.01}, "homo_lumo_gap_eV": {"r²SCAN+rVV10": 9.68, "HSE06-D3(BJ)": 10.15}}]}, "structures": {"about": "Positions in Å of the reacting groups and the atoms that hold them, with the vacuum along +z. The slab is periodic in its plane, so two bonded atoms may be printed a cell apart. The minima and saddles are r²SCAN+rVV10's.", "the path's start": "Si84 -0.26 5.99 12.79; N112 -0.60 5.48 14.43; H116 -1.31 4.75 14.43; H120 -1.09 6.26 14.88; Ga121 0.84 5.26 16.10; C122 0.41 3.44 16.77; H123 0.65 3.40 17.84; H124 0.98 2.65 16.28; H125 -0.65 3.21 16.68; C126 0.02 6.76 17.13; H127 0.05 7.69 16.56; H128 0.56 6.94 18.06; H129 -1.03 6.56 17.41; C130 2.63 5.67 15.35; H131 2.73 6.75 15.24; H132 3.41 5.32 16.03; H133 2.80 5.22 14.37", "the saddle": "Si84 -0.28 5.96 12.81; N112 -0.51 5.35 14.38; H116 -1.40 4.88 14.49; H120 -0.45 6.20 15.40; Ga121 0.90 5.02 15.81; C122 0.37 3.49 16.93; H123 0.70 3.63 17.96; H124 0.80 2.56 16.56; H125 -0.72 3.38 16.94; C126 -0.13 6.83 16.65; H127 0.06 7.83 16.24; H128 0.56 6.72 17.49; H129 -1.14 6.80 17.09; C130 2.68 5.68 15.34; H131 2.62 6.76 15.20; H132 3.40 5.45 16.13; H133 3.03 5.24 14.40", "the path's end": "Si84 -0.29 5.93 12.81; N112 -0.45 5.20 14.33; H116 -1.39 4.89 14.54; H120 -0.67 8.88 14.37; Ga121 0.92 4.77 15.50; C122 0.39 3.55 16.94; H123 0.57 4.01 17.92; H124 0.99 2.64 16.90; H125 -0.66 3.28 16.87; C126 -0.73 8.73 15.45; H127 -1.26 9.57 15.91; H128 0.27 8.64 15.88; H129 -1.27 7.80 15.64; C130 2.64 5.66 15.28; H131 2.49 6.74 15.38; H132 3.37 5.33 16.03; H133 3.04 5.48 14.28"}, "run_times": ["search for the step's paths with the learned potential PET-MAD and D3(BJ) (133 atoms): 7,136 s on 16 vCPUs (AMD EPYC).", "first guesses at the step's saddles with the learned potential PET-MAD and D3(BJ) (133 atoms): 495 s on 16 vCPUs (AMD EPYC).", "searches for saddles and their ends with a learned potential, and not DFT, 3 runs (133 atoms): 35 to 189 s each on one shared H100.", "relaxations with a learned potential, and not DFT, 2 runs (128 to 133 atoms): 34 to 43 s each on one shared H100.", "checks of the proposed structures with the learned potential PET-MAD and D3(BJ), 2 runs (133 atoms): 43 to 489 s each on 8 vCPUs (AMD EPYC).", "search for the lowest product with the learned potential PET-MAD and D3(BJ) (133 atoms): 659 s on 16 vCPUs (AMD EPYC).", "single points of a molecule or a capped cluster in HSE06-D3(BJ), ωB97M-V, r²SCAN+rVV10, in a triple-zeta basis, in PySCF, 7 runs (5 to 20 atoms): 10 to 113 s each on 8 vCPUs (AMD EPYC, Intel Xeon).", "CCSD(T) of a molecule or a capped cluster in a triple-zeta basis, with MP2 in a quadruple-zeta one, in PySCF, 4 runs (5 to 15 atoms): 9 to 122 s each on 8 vCPUs (AMD EPYC, Intel Xeon).", "CCSD(T) of a molecule or a capped cluster in a triple-zeta basis, with MP2 in a quadruple-zeta one, in PySCF, 3 runs (20 atoms): 209 to 382 s each on 16 vCPUs (AMD EPYC)."]}